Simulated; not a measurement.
{"formula": "Mn2Co21B6", "space_group": "Fm-3m", "property": "orbital make-up of the electronic states", "method": {"name": "r²SCAN, with Löwdin's projections of the states", "program": "our DFT code", "known_error": "In our tests on 61 crystals, our DFT code and VASP agreed within 0.05 eV on a centre and 1 point on a share nine times in ten, but another choice of orbitals often changes a share by 10 to 60% of itself, and typically moves a centre by 0.1 eV, or by 0.3 for an early metal's d and 0.7 for a metal's p."}, "notes": ["Our DFT code projects the states on free atoms' orbitals, made orthogonal by Löwdin's method, and our own script averages over energy, so counts and shares are approximate.", "A shell's centre is the mean energy of the middle 80% of its filled states, over all its element's atoms, and its marks are the means around their 10% and 90% points. Its count includes its share of the bonds, so a formally empty shell has one too.", "Energies are from the Fermi level, and states are counted down to −12 eV, or −17 for B 2p. A shell may have gaps between its marks, so its centre is a mean and needn't be a level. Weight in a distant band can pull a mark far out, and the centre too.", "Densities of states are of both spins, and are converged to about 5%, except beside narrow peaks and in dips. Those at the Fermi level are averaged over about 0.1 eV, so beside a steep edge they take in its tail.", "The rest of the states lies in shells that aren't named, such as most elements' outer s, or in no orbital, as between the atoms. Most metals' empty p shells aren't projected on, so their neighbours' counts and shares take in part of that weight.", "The remaining notes are on the crystal's structure and ground state.", "r²SCAN puts the magnetic metals Cr, Fe and Co too low in energy beside many of their compounds, so one that has been made can seem unstable, most of all where that element is among its competing phases.", "r²SCAN can give a metal moments that are too large, or that the real one lacks, and can choose the wrong order."], "structure": {"cell": {"a": 10.414}, "sites": [["Mn", "8c", 0.25, 0.25, 0.25], ["Co", "4a", 0, 0, 0], ["Co", "32f", 0.3832, 0.3832, 0.3832], ["Co", "48h", 0, 0.1716, 0.1716], ["B", "24e", 0.2727, 0, 0]], "relaxed_in": "r²SCAN", "starting_structure": "a calculated one from the Materials Project"}, "values": {"filled_shells": {"Mn 3d": {"electrons_per_atom": 5.7, "centre_eV": -2.28, "lower_mark_eV": -4.3, "upper_mark_eV": -0.7}, "Co 3d": {"electrons_per_atom": 7.8, "centre_eV": -2.58, "lower_mark_eV": -4.9, "upper_mark_eV": -0.7}, "B 2p": {"electrons_per_atom": 2.9, "centre_eV": -4.78, "lower_mark_eV": -6.8, "upper_mark_eV": -2.0}}, "states_at_the_fermi_level_per_eV_per_atom": 0.87, "mean_states_per_eV_per_atom_in_ranges_from_the_fermi_level": {"−1.5 to 0 eV": 1.07, "−0.3 to 0 eV": 1.08, "0 to 0.3 eV": 0.92, "0 to 1.5 eV": 0.73}, "shares_at_the_fermi_level_percent": {"Co 3d": 84, "B 2p": 6, "Mn 3d": 3, "the rest": 7}, "states_at_the_fermi_level_per_eV_per_atom_of_its_element": {"Mn 3d": 0.39, "Co 3d": 1.01, "B 2p": 0.27}}, "ground_state": {"method": "r²SCAN", "program": "our DFT code", "energy_above_hull_meV_per_atom": 44, "magnetic_order": "ferromagnetic"}, "notes_on_the_results": {"notes": ["Within 1.5 eV of the Fermi level the density of states, per eV and atom and averaged over about 0.1 eV, is highest (1.79) at the lower end of that range. Within 1.5 eV of the Fermi level it is lowest (0.56) at the upper end of that range."]}, "run_times": {"this_property": ["Our DFT code, r²SCAN single point with density of states (29 atoms, 6×6×6 k-mesh, 11×11×11 k-mesh for the density of states, spin-polarised): 1.8 min on 16 vCPUs (AMD EPYC)."]}}